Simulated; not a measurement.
{"formula": "Pd15Zn4Bi", "space_group": "P4/mmm", "property": "orbital make-up of the electronic states", "method": {"name": "r²SCAN, with Löwdin's projections of the states", "program": "our DFT code", "known_error": "In our tests on 61 crystals, our DFT code and VASP agreed within 0.05 eV on a centre and 1 point on a share nine times in ten, but another choice of orbitals often changes a share by 10 to 60% of itself, and typically moves a centre by 0.1 eV, or by 0.3 for an early metal's d and 0.7 for a metal's p."}, "notes": ["Our DFT code projects the states on free atoms' orbitals, made orthogonal by Löwdin's method, and our own script averages over energy, so counts and shares are approximate.", "A shell's centre is the mean energy of the middle 80% of its filled states, over all its element's atoms, and its marks are the means around their 10% and 90% points. Its count includes its share of the bonds, so a formally empty shell has one too.", "In our tests against measurement (in arXiv:1505.05245 and arXiv:2007.11150), r²SCAN put the d states of Zn and Cd 1.6 to 3.2 eV too high.", "Energies are from the Fermi level, and states are counted down to −12 eV, or −17 for Zn 3d, Bi 6s and Bi 6p. A shell may have gaps between its marks, so its centre is a mean and needn't be a level. Weight in a distant band can pull a mark far out, and the centre too.", "Densities of states are of both spins, and are converged to about 5%, except beside narrow peaks and in dips. Those at the Fermi level are averaged over about 0.1 eV, so beside a steep edge they take in its tail.", "The rest of the states lies in shells that aren't named, such as most elements' outer s, or in no orbital, as between the atoms. Most metals' empty p shells aren't projected on, so their neighbours' counts and shares take in part of that weight.", "These states are calculated without spin–orbit coupling, which would split Bi 6p."], "structure": {"cell": {"a": 3.976, "c": 19.068}, "sites": [["Pd", "1a", 0, 0, 0], ["Pd", "2e", 0, 0.5, 0.5], ["Pd", "2g", 0, 0, 0.2091], ["Pd", "2g", 0, 0, 0.4036], ["Pd", "4i", 0, 0.5, 0.1114], ["Pd", "4i", 0, 0.5, 0.3069], ["Zn", "2h", 0.5, 0.5, 0.21], ["Zn", "2h", 0.5, 0.5, 0.4028], ["Bi", "1c", 0.5, 0.5, 0]], "relaxed_in": "r²SCAN", "starting_structure": "a calculated one from the Alexandria database"}, "values": {"filled_shells": {"Pd 4d": {"electrons_per_atom": 9.4, "centre_eV": -2.6, "lower_mark_eV": -4.5, "upper_mark_eV": -0.8}, "Zn 3d": {"electrons_per_atom": 10.0, "centre_eV": -6.98, "lower_mark_eV": -7.1, "upper_mark_eV": -6.4}, "Bi 6s": {"electrons_per_atom": 1.8, "centre_eV": -11.07, "lower_mark_eV": -12.6, "upper_mark_eV": -1.8}, "Bi 6p": {"electrons_per_atom": 2.9, "centre_eV": -4.54, "lower_mark_eV": -6.2, "upper_mark_eV": -1.4}}, "states_at_the_fermi_level_per_eV_per_atom": 0.85, "mean_states_per_eV_per_atom_in_ranges_from_the_fermi_level": {"−1.5 to 0 eV": 1.34, "−0.3 to 0 eV": 0.96, "0 to 0.3 eV": 0.6, "0 to 1.5 eV": 0.32}, "shares_at_the_fermi_level_percent": {"Pd 4d": 82, "Bi 6p": 2, "the rest": 16}, "states_at_the_fermi_level_per_eV_per_atom_of_its_element": {"Pd 4d": 0.92, "Zn 3d": 0.013, "Bi 6s": 0.038, "Bi 6p": 0.28}}, "ground_state": {"method": "r²SCAN", "program": "our DFT code", "energy_above_hull_meV_per_atom": 46, "magnetic_order": "none"}, "notes_on_the_results": {"notes": ["Within 1.5 eV of the Fermi level the density of states, per eV and atom and averaged over about 0.1 eV, is highest (2.38) at the lower end of that range. Within 1.5 eV of the Fermi level it is lowest (0.20) at +0.95 eV."]}, "run_times": {"this_property": ["Our DFT code, r²SCAN single point with density of states (20 atoms, 243 k-points, 1,156-point k-mesh for the density of states): 63 s on 16 vCPUs (Intel Xeon)."]}}